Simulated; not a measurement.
{"material": "amorphous SiO₂/largely crystalline HfO₂ with an oxide layer of 75% Ce and 25% V", "family": "dipole layers between amorphous silica and largely crystalline hafnia", "design": {"dopant": "V", "codopant": "Ce", "share": 75}, "added_cations_1e14_per_cm2": {"Ce": 5.44, "V": 1.81}, "method": "Learned potentials made this structure. NEP89 quenched the two films, and PET-MAD relaxed them, and then, with every mass set to 25 u, melted the middle of the stack at 5000 K, held it at 3200 K for 4.5 ps, cooled it to 1400 K in 9 ps and then to 100 K, and relaxed it. r²SCAN at 500 eV (PAW, Γ point, dipole correction) then relaxed it for up to 12 steps, towards 0.12 eV/Å. Atoms tagged 0 stayed where the potentials put them, and those tagged 2 moved as one body. The undoped stacks' and crystalline oxides' values were calculated beforehand in the DFT code, with the same PAW files. A threshold shift is the vacuum step of a blank, which is the same stack with a layer of HfO₂, less this stack's.", "check_against_measurements": "This method missed its check: for six elements, differences between mean shifts were 0.32 V off, where 0.25 was allowed and predicting no change gives 0.44. That supports a large change's direction, and not its size. The other quantities are unchecked. No measured shift was compared for Ce. No measured shift was compared for V.", "limits": "There is no silicon channel, gate metal or fixed charge, and the layer was put at the interface by hand. The potentials have no explicit long-range electrostatics. PET-MAD's energies favour large dipoles more than r²SCAN's do, so it probably exaggerates differences between layers. The slab's free faces can set its gap. The melt's height is fixed by an assumed volume for each oxide, which the added thickness mostly repeats.", "note": "This is one small glass. Its step scatters from glass to glass by 0.6 to 1.2 V, depending on the layer, so only the mean of many is a prediction. A state's shares are as the DFT code divides it among the atoms, and another division would give other shares.", "zero_of_the_shifts": "The blank only adds HfO₂ to HfO₂, which should shift nothing, yet its vacuum step lies 0.26 ± 0.05 V from that of the stack with no layer, for an unknown cause. So the zero of these shifts is unsure by about that much, and those from the blank were mostly more negative than the measured ones.", "threshold_shift_of_all_cells_V": {"mean": -0.461, "standard_error": 0.061, "cells": 122, "mean_from_the_stack_with_no_layer": -0.198}, "r2SCAN": {"vacuum_step_hafnia_less_silica_eV": -0.976, "slab_gap_eV": 1.439, "highest_filled_state_shares": {"O": 0.88, "Si": 0.01, "Hf": 0.01, "V": 0.0, "Ce": 0.1}, "lowest_empty_state_shares": {"O": 0.04, "Si": 0.0, "Hf": 0.0, "V": 0.0, "Ce": 0.96}, "threshold_shift_V": -0.079, "largest_force_left_eV_per_angstrom": 0.969, "dopants": {"Ce": {"effective_coordination_number": 4.56, "oxygen_bond_angstrom": 2.18, "share_of_its_oxygens_on_Si": 0.33, "share_of_its_oxygens_on_Hf": 0.42}, "V": {"effective_coordination_number": 3.94, "oxygen_bond_angstrom": 1.704, "share_of_its_oxygens_on_Si": 0.0, "share_of_its_oxygens_on_Hf": 0.5}}, "Si_O_Si_bridges": 42, "oxygens_on_one_Si": 13, "O_O_bonds": 0}, "structure_from_the_learned_potentials": {"cell_angstrom": [10.5, 10.5, 30.0], "elements": "O Si O O O Si Si Si Si O O Si O O Si O O Si O O O Si O O O O O Si Si Si O O O O O Si O Si O Si O O O Si Si O O O Si Si O O Si O Si O O O O O O Si O O Si O O O O O O Si Hf O O Hf O Hf O Hf O O Hf O Hf O O O O O Hf Hf Hf O O Hf O O O Hf O Hf O Hf O O O O Hf Hf Hf Hf O Hf O O O Hf O O O O O Hf O Hf O O O O Hf O O O O Hf O O O O O Hf O O V O O Ce O O Ce O O O O O O O Ce O O O V Ce Ce O O O Ce", "tags": "0001011010000111101011011110001101000101110000011001111010000110010101112222112111222211111122212211222211112211122221122121221111122111212222111111111111111111111111111", "positions_angstrom": [[9.705, 2.914, 5.464], [5.353, 4.503, 6.874], [2.316, 9.972, 5.988], [6.259, 3.71, 10.736], [0.91, 6.389, 7.804], [0.691, 8.539, 13.85], [6.075, 0.175, 11.673], [0.956, 6.766, 6.205], [0.055, 6.735, 11.292], [6.154, 0.969, 8.07], [7.594, 1.298, 5.902], [10.492, 2.656, 8.614], [0.578, 3.699, 7.518], [7.592, 8.912, 9.981], [5.031, 2.7, 11.032], [1.249, 7.074, 10.204], [1.882, 10.281, 10.63], [9.18, 1.547, 6.24], [5.208, 10.13, 10.341], [6.654, 5.392, 6.495], [1.535, 3.493, 11.684], [2.279, 10.314, 12.232], [1.204, 1.643, 8.992], [9.657, 2.685, 12.527], [10.052, 8.851, 14.971], [1.818, 7.812, 14.804], [9.179, 7.011, 10.484], [7.882, 5.614, 7.5], [3.874, 9.891, 6.525], [2.011, 6.292, 8.99], [10.28, 5.225, 11.756], [6.501, 6.358, 10.176], [5.508, 2.968, 6.357], [5.33, 3.453, 14.594], [10.183, 0.298, 5.89], [0.75, 9.684, 6.454], [4.953, 0.424, 5.822], [7.825, 7.352, 9.741], [9.308, 1.839, 7.839], [2.661, 4.601, 11.33], [7.523, 0.654, 11.124], [3.951, 3.637, 11.769], [0.666, 5.363, 5.382], [6.073, 1.426, 6.504], [3.725, 6.947, 6.687], [9.153, 5.271, 6.656], [5.13, 4.514, 8.495], [2.474, 4.892, 9.709], [10.423, 3.639, 11.512], [10.303, 4.247, 6.197], [4.221, 5.457, 6.23], [9.976, 3.343, 9.965], [0.835, 0.109, 9.451], [9.845, 10.463, 10.079], [6.345, 4.792, 9.574], [3.804, 10.355, 8.089], [8.875, 9.193, 12.261], [2.442, 7.147, 5.751], [4.506, 8.368, 6.45], [0.769, 9.697, 8.087], [0.193, 8.203, 5.988], [8.566, 9.927, 10.887], [6.022, 9.428, 12.659], [7.91, 7.113, 8.151], [4.909, 0.551, 9.039], [1.018, 9.993, 13.204], [7.689, 4.542, 8.722], [4.45, 1.971, 9.717], [3.37, 6.848, 8.283], [2.894, 1.176, 12.792], [0.381, 7.54, 12.62], [9.223, 10.179, 19.531], [0.724, 6.508, 24.18], [0.716, 2.506, 22.612], [0.724, 5.031, 22.796], [4.222, 1.254, 24.192], [5.152, 8.554, 18.378], [1.73, 10.487, 19.367], [2.473, 5.357, 24.612], [0.794, 2.694, 20.5], [4.777, 7.406, 15.772], [8.515, 6.636, 14.126], [5.971, 3.917, 23.086], [5.974, 0.106, 24.618], [0.72, 1.251, 24.192], [7.72, 10.284, 22.798], [4.152, 0.514, 19.185], [6.962, 3.581, 18.757], [2.578, 9.052, 20.566], [9.21, 6.358, 20.665], [4.055, 2.14, 20.488], [5.531, 4.983, 19.408], [7.722, 6.507, 24.183], [4.218, 7.755, 22.604], [0.722, 10.286, 22.79], [6.187, 7.204, 17.131], [2.47, 2.548, 24.566], [7.717, 2.507, 22.606], [7.324, 5.504, 16.329], [6.051, 10.227, 19.424], [5.974, 7.797, 24.56], [7.721, 1.256, 24.19], [4.223, 10.282, 22.803], [2.472, 3.916, 23.09], [9.415, 3.428, 20.953], [4.046, 3.496, 18.913], [1.205, 7.262, 19.254], [9.416, 4.218, 14.958], [5.972, 9.169, 23.088], [9.471, 9.172, 23.076], [3.652, 2.665, 13.932], [2.559, 4.948, 18.477], [5.96, 1.34, 20.712], [4.222, 6.502, 24.187], [2.466, 7.8, 24.557], [9.464, 2.552, 24.568], [7.718, 7.757, 22.597], [0.562, 6.282, 20.752], [5.06, 5.301, 17.418], [9.473, 5.362, 24.61], [4.221, 5.031, 22.797], [5.944, 3.86, 21.027], [9.472, 7.802, 24.547], [3.317, 7.968, 19.034], [4.218, 2.503, 22.607], [2.47, 9.168, 23.082], [7.376, 8.405, 16.155], [7.901, 9.076, 18.938], [7.738, 2.367, 16.164], [2.532, 3.712, 21.049], [7.783, 7.756, 20.471], [9.473, 0.108, 24.608], [5.972, 5.356, 24.611], [1.845, 4.015, 16.8], [1.67, 1.916, 18.422], [7.584, 2.608, 20.418], [2.467, 0.105, 24.611], [3.772, 6.094, 19.748], [7.721, 5.034, 22.795], [0.724, 7.756, 22.594], [5.969, 2.548, 24.561], [9.47, 3.919, 23.091], [2.296, 1.244, 20.868], [9.302, 9.187, 20.907], [1.866, 2.328, 16.713], [2.363, 9.298, 17.801], [5.441, 1.61, 12.165], [0.698, 8.078, 16.949], [2.97, 6.005, 12.041], [10.387, 9.694, 18.435], [9.203, 2.004, 14.529], [3.323, 1.934, 15.843], [6.751, 6.548, 19.2], [3.258, 9.026, 12.378], [0.583, 1.724, 15.852], [0.848, 4.627, 19.52], [8.002, 0.865, 19.394], [2.686, 4.31, 14.232], [4.638, 7.638, 11.74], [2.6, 6.608, 17.313], [9.969, 6.401, 16.609], [5.229, 6.747, 13.302], [8.836, 5.694, 15.473], [6.144, 3.423, 16.552], [7.829, 8.83, 14.164], [6.133, 8.999, 20.944], [7.958, 0.461, 14.268], [10.389, 0.86, 20.11], [3.471, 6.188, 14.864]]}, "structure_after_r2SCAN": {"cell_angstrom": [10.5, 10.5, 30.0], "elements": "O Si O O O Si Si Si Si O O Si O O Si O O Si O O O Si O O O O O Si Si Si O O O O O Si O Si O Si O O O Si Si O O O Si Si O O Si O Si O O O O O O Si O O Si O O O O O O Si Hf O O Hf O Hf O Hf O O Hf O Hf O O O O O Hf Hf Hf O O Hf O O O Hf O Hf O Hf O O O O Hf Hf Hf Hf O Hf O O O Hf O O O O O Hf O Hf O O O O Hf O O O O Hf O O O O O Hf O O V O O Ce O O Ce O O O O O O O Ce O O O V Ce Ce O O O Ce", "tags": "0001011010000111101011011110001101000101110000011001111010000110010101112222112111222211111122212211222211112211122221122121221111122111212222111111111111111111111111111", "positions_angstrom": [[9.705, 2.914, 5.464], [5.353, 4.503, 6.874], [2.316, 9.972, 5.988], [6.228, 3.682, 10.736], [0.91, 6.389, 7.804], [0.573, 8.586, 13.793], [6.041, 0.106, 11.637], [0.956, 6.766, 6.205], [0.04, 6.7, 11.285], [6.154, 0.969, 8.07], [7.594, 1.298, 5.902], [10.492, 2.656, 8.614], [0.578, 3.699, 7.518], [7.617, 8.89, 9.979], [5.006, 2.658, 11.047], [1.232, 7.059, 10.201], [1.899, 10.244, 10.614], [9.18, 1.547, 6.24], [5.206, 10.09, 10.294], [6.654, 5.392, 6.495], [1.512, 3.43, 11.66], [2.236, 10.283, 12.229], [1.204, 1.643, 8.992], [9.628, 2.65, 12.5], [9.842, 8.883, 14.838], [1.627, 7.918, 14.862], [9.155, 6.945, 10.488], [7.882, 5.614, 7.5], [3.874, 9.891, 6.525], [2.011, 6.292, 8.99], [10.292, 5.193, 11.78], [6.489, 6.337, 10.183], [5.508, 2.968, 6.357], [5.374, 2.835, 14.638], [10.183, 0.298, 5.89], [0.75, 9.684, 6.454], [4.953, 0.424, 5.822], [7.811, 7.328, 9.744], [9.308, 1.839, 7.839], [2.638, 4.522, 11.271], [7.504, 0.609, 11.142], [3.93, 3.609, 11.762], [0.666, 5.363, 5.382], [6.073, 1.426, 6.504], [3.725, 6.947, 6.687], [9.153, 5.271, 6.656], [5.13, 4.514, 8.495], [2.434, 4.847, 9.652], [10.403, 3.609, 11.501], [10.303, 4.247, 6.197], [4.221, 5.457, 6.23], [9.959, 3.354, 9.951], [0.837, 0.105, 9.453], [9.852, 10.46, 10.103], [6.346, 4.769, 9.577], [3.804, 10.355, 8.089], [8.837, 9.198, 12.296], [2.442, 7.147, 5.751], [4.506, 8.368, 6.45], [0.769, 9.697, 8.087], [0.193, 8.203, 5.988], [8.568, 9.902, 10.899], [5.944, 9.31, 12.565], [7.91, 7.113, 8.151], [4.909, 0.551, 9.039], [0.9, 10.035, 13.139], [7.689, 4.542, 8.722], [4.426, 1.958, 9.713], [3.37, 6.848, 8.283], [2.839, 1.158, 12.766], [0.34, 7.521, 12.61], [8.482, 9.992, 19.362], [-0.099, 6.363, 24.036], [-0.107, 2.361, 22.468], [-0.099, 4.886, 22.653], [3.399, 1.109, 24.049], [4.509, 8.452, 18.286], [1.022, 10.332, 19.306], [1.651, 5.212, 24.469], [-0.033, 2.537, 20.316], [4.756, 7.68, 15.738], [8.242, 6.525, 13.835], [5.149, 3.772, 22.942], [5.151, -0.04, 24.475], [-0.102, 1.106, 24.048], [6.897, 10.139, 22.654], [3.354, 0.384, 19.125], [6.329, 3.291, 18.553], [1.796, 8.911, 20.517], [8.492, 6.28, 20.535], [3.29, 2.071, 20.332], [4.877, 4.754, 18.988], [6.9, 6.362, 24.039], [3.396, 7.61, 22.461], [-0.101, 10.141, 22.647], [6.029, 7.338, 17.185], [1.648, 2.402, 24.423], [6.894, 2.362, 22.463], [7.24, 5.691, 16.382], [5.261, 10.099, 19.316], [5.152, 7.652, 24.416], [6.899, 1.11, 24.047], [3.4, 10.137, 22.66], [1.649, 3.77, 22.947], [8.602, 3.281, 20.836], [3.262, 3.423, 18.751], [0.773, 6.807, 19.249], [8.514, 3.973, 14.773], [5.149, 9.024, 22.944], [8.648, 9.026, 22.933], [3.564, 2.545, 14.098], [1.746, 4.887, 18.5], [5.16, 1.211, 20.608], [3.4, 6.357, 24.044], [1.643, 7.655, 24.414], [8.642, 2.406, 24.425], [6.895, 7.612, 22.454], [-0.193, 5.949, 20.68], [4.806, 5.266, 17.006], [8.65, 5.217, 24.467], [3.399, 4.886, 22.654], [5.19, 3.741, 20.803], [8.65, 7.657, 24.404], [2.73, 7.806, 19.025], [3.396, 2.358, 22.464], [1.648, 9.023, 22.939], [7.468, 8.244, 16.143], [7.086, 8.826, 18.738], [7.938, 2.035, 16.248], [1.66, 3.738, 20.852], [6.991, 7.601, 20.387], [8.651, -0.038, 24.464], [5.15, 5.21, 24.467], [1.337, 3.941, 16.74], [0.994, 1.745, 18.295], [6.791, 2.418, 20.311], [1.645, -0.04, 24.468], [3.291, 5.926, 19.547], [6.899, 4.889, 22.651], [-0.098, 7.611, 22.45], [5.146, 2.403, 24.418], [8.648, 3.774, 22.948], [1.521, 1.198, 20.761], [8.465, 9.061, 20.76], [1.46, 2.259, 16.674], [1.722, 9.132, 17.796], [5.407, 1.532, 12.132], [0.215, 7.986, 16.772], [2.866, 5.944, 11.958], [9.68, 9.406, 18.36], [9.042, 1.706, 14.364], [2.968, 1.878, 15.917], [6.128, 6.338, 19.103], [3.179, 8.988, 12.479], [0.36, 1.577, 15.62], [-0.094, 4.389, 19.29], [7.215, 0.631, 19.294], [2.9, 4.357, 14.363], [4.492, 7.528, 11.843], [2.171, 6.534, 17.258], [9.946, 6.093, 16.022], [5.044, 6.593, 13.406], [8.536, 5.599, 15.189], [6.552, 3.432, 16.285], [7.567, 8.723, 14.095], [5.327, 8.851, 20.82], [7.567, 0.347, 14.202], [9.615, 0.706, 19.915], [3.355, 6.259, 15.206]]}, "run_times": ["melt and quench of 2 cells with the learned potential PET-MAD, 64 runs (169 atoms): 2,076 to 7,426 s each on 4 vCPUs (AMD EPYC, Intel Xeon).", "r²SCAN relaxation, 126 runs (169 atoms): 527 to 4,284 s each on 16 vCPUs (AMD EPYC, Intel Xeon).", "HSE06 single point, 4 runs (169 atoms): 1,064 to 1,341 s each on 16 vCPUs (AMD EPYC, Intel Xeon).", "r²SCAN relaxation, with no result as it passed its time limit: 21,604 s on 16 vCPUs (Intel Xeon)."]}